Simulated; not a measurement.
{"step": "CH3CHCH2* → CH3CHCH* + H*", "face": "C54-TiSi₂(131)", "about": "Part of a network of reactions for the thermal atomic layer deposition of TiSi2 on itself. The slab was cut from the crystal at rev-vdW-DF2's lattice (a = 4.805, b = 8.267, c = 8.541 Å), and is 7.5 Å thick, with its lowest 50% of atoms held and Si and Ti outermost. In rev-vdW-DF2 its surface energy is 10% above that of the lowest face that was tried, (111), at chemical potentials midway between those of the film's equilibria with its two neighbouring solids. In rev-vdW-DF2's tests of this slab with Cl, CO and an adatom, a finer k-mesh than the energies' moved an energy of adsorption by up to 0.01 eV (0.8%), a wider cell (where the site was the same) by 0.008 eV (0.5%), and more held layers by 0.01 eV (0.7%), where the percentages are of those energies' mean size. By rev-vdW-DF2's static energies this ending would take up more Si even at the film's Si-poor limit, so a lone fragment here binds to a face that would probably be partly covered. The film is taken to be this form of the crystal, though it may grow in another, or be amorphous.", "method": "Plane-wave PAW DFT in our DFT code. rev-vdW-DF2 made the structures and vibrations, from starts that learned potentials proposed, and r²SCAN+rVV10, optB88-vdW and RPBE are single points on those structures. optB88-vdW is close kin to rev-vdW-DF2, so their agreement shows little, and RPBE has no dispersion, so it binds large fragments too weakly. A star marks what is adsorbed. Each fragment is alone in its cell on a clean face, where a film that grows is crowded and rough. Energies are electronic, with no zero-point energy unless they say so. The slab is Ti24Si48, with its lowest 36 atoms held, in a cell of 1.11 nm² by 25 Å, with a dipole correction. Its k-mesh is 2×2 shifted for structures and 3×3 shifted for energies, which are extrapolated from a Gaussian smearing of 0.2 eV. Each energy had a search for lower electronic states. rev-vdW-DF2's also tested for a magnet, and the other methods have spin only where it found one. Wavenumbers are with the slab held still, so by the reduced mass the stretch of a bond to one of its atoms is too low, by up to about half where that atom is much the lighter. Reactants and products are each at their lowest found, and apart, from runs that aren't among those timed here. Free molecules and solids were relaxed in rev-vdW-DF2 too, in cells and meshes of their own, and each method has one cutoff for them and the slab. Atoms count as bonded within 1.22 times the sum of their covalent radii plus 0.1 Å, and hollows of different stacking aren't told apart.", "search": "The learned potential PET-MAD began 18 scans and 40 guesses with the bonds half made, and refined the lowest, which it also tried at 24 other places. Another learned potential climbed from 32 copies of the lowest tops. DFT tried 4 of the lowest paths, and a lower one may exist. Moves between sites and conformers are taken to be faster than the step. One calculator jumped between all these structures, which is the likely cause of any warning on its trajectory's energy.", "known_errors": ["Against 15 barriers of small molecules on Ru, Rh, Ir and NiAl, derived from measurements (three are those of functionals that match molecular beams, one of them RPBE), the mean absolute error was 0.41 eV (46% of the mean size) in rev-vdW-DF2, 0.50 (55%) in r²SCAN+rVV10, 0.35 (39%) in optB88-vdW and 0.16 (18%) in RPBE. On average rev-vdW-DF2 put the 7 from the gas 0.56 eV (77%) too low, the 5 splittings on the surface 0.29 eV (31%) too low and the 3 recombinations 0.28 eV (22%) too high. In rev-vdW-DF2, 29 differences between them of over 0.2 eV (0.87 on average) were 58% off, and 86% had the right sign. So rev-vdW-DF2 missed our pass mark (0.2 eV and 25%, with differences under 50% off and 85% right in sign). RPBE met it. Trends between faces are barely tested. No measured case had a halogen, a precursor or a large ligand, or was on Mo or a silicide.", "A random 162 steps were searched again on PET-MAD alone, about three times as hard and from another seed. In rev-vdW-DF2 its top was over 0.1 eV lower (about 14% of a typical barrier) in 24, and that much higher in 11. Only 10 of the lower ones were converged saddles that lead to the products, and those were at most 0.5 eV lower.", "As a test of the program alone, VASP made r²SCAN+rVV10 single points on the same structures for 1099 steps of smaller fragments without spin. Its barriers differed from our DFT code's by a mean 0.004 eV (0.6% of their mean size), and by at most 0.03."], "outcome": "The top is a saddle that was converged on DFT's forces, with a negative curvature along its mode. DFT relaxations from its two sides gave the structures before and after it. Those could stop at 0.05 eV/Å, so either may be a shelf and no true minimum.", "top_above_the_reactants_eV": {"rev-vdW-DF2": 0.83, "r²SCAN+rVV10": 0.86, "optB88-vdW": 0.9, "RPBE": 1.1, "range": "0.27 eV, 29% of their mean size (0.07 eV without RPBE)"}, "top_above_the_free_molecule_eV": {"rev-vdW-DF2": -0.46, "r²SCAN+rVV10": -0.58, "optB88-vdW": -0.37, "RPBE": 0.66, "range": "1.24 eV, 240% of their mean size (0.21 eV without RPBE)", "signs": "differ, but only by RPBE's"}, "reaction_energy_eV": {"rev-vdW-DF2": -0.09, "r²SCAN+rVV10": -0.04, "optB88-vdW": -0.04, "RPBE": 0.21, "range": "0.30 eV, of values near zero (0.05 eV without RPBE)", "signs": "differ, but only by RPBE's"}, "rates": {"about": "By transition-state theory, at kT/h over the highest in free energy of the top and the two sides, with no tunnelling, diffusion or count of equivalent paths. Where two fragments meet, a constant is per site, and is to be multiplied by both coverages. The adsorbate's atoms vibrate harmonically on a rigid slab, with imaginary modes and those under 50 cm⁻¹ raised to that, which understates the entropy of what is loosely bound.", "°C": [200, 300, 400], "forward": {"rev-vdW-DF2_zero_point_change_to_the_top_eV": -0.17, "rev-vdW-DF2_prefactor_over_the_top_at_300_°C_per_s": "5.6e+12", "log10_rate_constant_per_s": {"rev-vdW-DF2": [5.6, 6.9, 7.8], "r²SCAN+rVV10": [5.4, 6.7, 7.7], "optB88-vdW": [4.9, 6.3, 7.3], "RPBE": [2.8, 4.6, 5.9], "range": [2.8, 2.3, 1.9], "range_without_RPBE": [0.7, 0.6, 0.5]}}, "backward": {"rev-vdW-DF2_zero_point_change_to_the_top_eV": -0.01, "rev-vdW-DF2_prefactor_over_the_top_at_300_°C_per_s": "9.1e+12", "log10_rate_constant_per_s": {"rev-vdW-DF2": [3.1, 4.9, 6.1], "r²SCAN+rVV10": [3.5, 5.2, 6.3], "optB88-vdW": [2.9, 4.7, 6.0], "RPBE": [3.6, 5.2, 6.4], "range": [0.7, 0.5, 0.4], "range_without_RPBE": [0.6, 0.5, 0.3]}}, "from_the_gas": {"about": "Of an ideal gas that is trapped at every collision, and then either leaves or takes this step, on 15 sites a nm².", "collisions_per_site_and_s_at_10_Pa": [12000.0, 11000.0, 10000.0], "log10_chance_per_collision": {"rev-vdW-DF2": [-0.1, -0.5, -1.0], "r²SCAN+rVV10": [0.0, -0.1, -0.3], "optB88-vdW": [-0.4, -1.1, -1.6], "RPBE": [-11.2, -10.1, -9.3], "range": [11.2, 10.0, 9.0], "range_without_RPBE": [0.4, 1.0, 1.3]}}}, "in_rev-vdW-DF2": {"apart": {"CH3CHCH2*": "C to 1 Si; C to 1 Si and 1 Ti; H to 1 Ti", "CH3CHCH*": "C to 1 Si and 2 Ti; H to 1 Ti (×2); C to 1 Ti (×2)", "H*": "H to 2 Ti"}, "along_the_path": {"before": {"eV_against_the_top_on_the_structures_mesh": -0.49, "parting_C1–H2_Å": 1.14, "bonded": "C to 1 Si and 1 Ti; H to 1 Ti (×2); C to 1 Si"}, "top": {"eV_against_the_top_on_the_structures_mesh": 0.0, "parting_C1–H2_Å": 1.58, "bonded": "C to 1 Si and 2 Ti; H to 1 Si and 1 Ti; C to 1 Si and 1 Ti; H to 1 Ti"}, "after": {"eV_against_the_top_on_the_structures_mesh": -0.19, "parting_C1–H2_Å": 2.36, "bonded": "C to 1 Si and 1 Ti (×2); H to 1 Si and 1 Ti; H to 1 Ti"}}, "at_the_top": {"bonds_to_the_slab_Å": {"C1–Si(s)": [1.91], "C1–Ti(s)": [2.51, 2.67], "H2–Si(s)": [1.79], "H2–Ti(s)": [1.89], "C4–Si(s)": [1.97], "C4–Ti(s)": [2.45], "H5–Ti(s)": [2.06]}, "own_bonds_Å": {"C1–H3": 1.1, "C1–C4": 1.52, "C4–H5": 1.15, "C4–C6": 1.54, "C6–H7": 1.1, "C6–H8": 1.1, "C6–H9": 1.1}, "bader_charge_e": -1.75, "bader_charges_e": {"C1": -0.86, "H2": -0.29, "H3": 0.03, "C4": -0.61, "H5": -0.08, "C6": 0.04, "H7": 0.01, "H8": 0.01, "H9": 0.0}, "work_function_eV": {"clean": 4.38, "with_it": 4.08}, "d_band_centre_of_the_bonded_atoms_when_clean_eV": 0.95, "largest_move_of_a_slab_atom_Å": 0.24, "wavenumbers_cm-1": "846i 113 183 239 267 301 398 548 616 712 870 895 919 1005 1030 1070 1166 1351 1370 1397 1429 1435 2426 2924 2946 2990 3015", "structure_Å": "C1 0.00 0.00 1.01; H2 -1.56 -0.03 0.72; H3 0.32 -0.66 1.83; C4 -0.14 1.45 1.42; H5 0.88 1.89 1.71; C6 -0.95 1.66 2.72; H7 -0.94 2.72 3.03; H8 -1.99 1.36 2.56; H9 -0.52 1.05 3.53; Si(s) 0.48 -0.65 -0.73; Ti(s) -1.71 -1.74 -0.07; Ti(s) 1.81 1.38 -0.05; Si(s) -2.55 0.55 -0.66; Si(s) -0.75 2.58 -0.07"}}, "notes": ["No barrier was sought between the gas and its adsorbed state."], "run_times": ["a search for a fragment's poses with the learned potential PET-MAD (81 atoms): 387 s on 16 vCPUs (AMD EPYC).", "a search for a step's saddles with the learned potential PET-MAD (81 atoms): 892 s on 16 vCPUs (Intel Xeon).", "rev-vdW-DF2 search for a saddle and its ends in our DFT code, with the learned potential PET-MAD choosing the steps, 2 runs (81 atoms): 622 to 715 s each on 16 vCPUs (AMD EPYC, Intel Xeon).", "rev-vdW-DF2 relaxation of a slab in our DFT code (72 atoms): 31 s on 16 vCPUs (AMD EPYC).", "rev-vdW-DF2 single point on a slab in our DFT code, with a search for lower electronic states, 3 runs (72 to 81 atoms): 14 to 344 s each on 16 vCPUs (AMD EPYC).", "r²SCAN+rVV10 single point on a slab in our DFT code, with a search for lower electronic states, 2 runs (72 to 81 atoms): 104 to 213 s each on 16 vCPUs (AMD EPYC, Intel Xeon).", "optB88-vdW single point on a slab in our DFT code, with a search for lower electronic states, 2 runs (72 to 81 atoms): 31 to 61 s each on 16 vCPUs (AMD EPYC, Intel Xeon).", "RPBE single point on a slab in our DFT code, with a search for lower electronic states, 2 runs (72 to 81 atoms): 38 to 40 s each on 16 vCPUs (AMD EPYC, Intel Xeon).", "searches for saddles and their ends with a learned potential, and not DFT (81 atoms): 20 s on one shared H100.", "rev-vdW-DF2 force constants of an adsorbate by finite differences in our DFT code, 2 runs (81 atoms): 439 to 817 s each on 16 vCPUs (AMD EPYC, Intel Xeon)."]}